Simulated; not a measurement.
{"formula": "YTa3O9", "space_group": "P2_1/m", "property": "refractive index and optical absorption", "method": {"name": "r²SCAN by independent particles, moved to HSE06's gap, without excitons, local fields, phonons or spin–orbit coupling", "program": "dft", "known_error": "In our tests on 54 crystals with direct gaps over 1.2 eV, it missed the refractive index measured below the gap by 3% on average, while Abbe numbers were about a quarter too high, and absorption near the edge was often only half the measured."}, "notes": ["The onsets share the error of HSE06's gap. In our tests on 35 oxides of early transition metals to which it gave over 4 eV, HSE06's gap was always wider than the measured one, mostly an edge of absorption, by 1.0 eV on average.", "The remaining notes are on the crystal's structure and ground state.", "In a wide-gap oxide of Ti, V, Nb, Ta, Mo or W, the gap in r²SCAN is typically 0 to 15% below the measured edge of absorption, by our tests."], "caution": "The crystal's structure or ground state is in some doubt; see the notes after the results.", "values": {"refractive_index_at_long_wavelengths": 2.12, "electronic_permittivity": 4.51, "refractive_index_at_589_nm": 2.18, "refractive_index_at_589_nm_by_polarisation": {"at 23° from c": 2.13, "at 26° from a": 2.19, "along b": 2.22}, "birefringence_at_long_wavelengths": 0.076, "birefringence_at_589_nm": 0.089, "abbe_number": 30, "onset_of_direct_absorption_at_1_per_μm_eV": 5.09, "onset_above_band_gap_eV": 0.16, "onset_of_direct_absorption_at_10_per_μm_eV": 5.25, "direct_absorption_at_589_nm_per_μm": 0, "efficiency_of_an_ideal_solar_cell_0.5_μm_thick_by_direct_absorption_percent": 0.0}, "structure": {"cell": {"a": 5.261, "b": 7.449, "c": 8.22, "beta": 92.45}, "sites": [["Y", "2e", 0.0339, 0.25, 0.435], ["Ta", "2a", 0, 0, 0], ["Ta", "4f", 0.4724, 0.0076, 0.6977], ["O", "2e", 0.0994, 0.25, 0.979], ["O", "2e", 0.3358, 0.25, 0.6547], ["O", "2e", 0.4232, 0.25, 0.3125], ["O", "4f", 0.148, 0.5642, 0.7843], ["O", "4f", 0.2589, 0.5428, 0.467], ["O", "4f", 0.3254, 0.556, 0.1196]], "relaxed_in": "r²SCAN", "starting_structure": "a calculated one from the Materials Project"}, "ground_state": {"method": "r²SCAN", "program": "dft", "energy_above_hull_meV_per_atom": 1, "magnetic_order": "none"}, "notes_on_the_results": {"notes": ["Every transition is moved up by 1.04 eV, which makes the least direct gap 5.09 eV, as in HSE06. The band gap in HSE06 is 4.93 eV, and without phonons nothing is absorbed between the two.", "The transition across r²SCAN's least direct gap, at Γ, is allowed: its Kane energy 2|p|²/m is 1.21 eV, as a mean over polarisations.", "Some polarisation reaches 1 per μm at 5.09 eV, and at 5.27 eV all of them do, a spread of 0.18 eV. The first polarisation lies along b and the last at 39° from a, 90° apart.", "Up to 12 eV, the mean ε₂, smoothed, has peaks of 6.6 at 7.0 eV and 4.6 at 11.5 eV.", "The remaining notes are on the crystal's structure and ground state.", "Learned potentials relaxed some other structures of this formula and put them higher, and DFT didn't calculate them, so one may still be lower."]}, "run_times": {"this_property": ["HSE06 single point with band energies (26 atoms, 16 k-points, bands at 5 k-points): 3.0 min on 16 vCPUs (AMD EPYC).", "r²SCAN single point with independent-particle optics, 2 runs (26 atoms, 54 k-points): 32 s (1 k-point for the optics, 83 empty bands) and 13 min (112 empty bands) on 4 vCPUs (AMD EPYC).", "Together these used 1.7 vCPU-hours."]}}